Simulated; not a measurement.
{"formula": "MnPd6Au3", "space_group": "Pbam", "property": "relaxed structure and formation energy", "method": {"name": "r²SCAN", "program": "dft", "known_error": "On magnetic metals in our tests, it missed measured formation enthalpies by 0.08 eV per atom and volumes by 2% on average. Its competing phases and elements may have used any of our builds. Put on one zero, their energies agreed within 0.13 meV per atom in nine of ten, but about one magnetic run in fifty ended in another state."}, "notes": ["A learned potential took the relaxation's first steps, and DFT finished it. No distortion of lower symmetry was looked for, except any that an order of spins or orbitals brings, so the crystal may be unstable against one.", "The values with spin–orbit coupling rest on a further run, with no atom moved and the spins started along c. All the others leave it out.", "The hull is built from a list of measured and predicted phases of these elements, in the same method. Most of those were relaxed by a learned potential and then loosely by DFT, which in a few left the potential's cell as it was.", "In our tests the cohesive energies of 22 transition metals missed by 0.4 eV per atom on average, and a compound carries its elements' errors in proportion.", "The states at the Fermi level are averaged over about 0.1 eV.", "A label such as Pd1 counts that element's sites, in the structure's order.", "The formation energy is relative to antiferromagnetic δ-Mn (lower in r²SCAN than its usual form), fcc Pd (ferromagnetic in r²SCAN, unlike the real metal; the moments lower that metal by about 10 meV per Pd atom) and fcc Au.", "Our list of phases has no other structure of this formula, so none was compared.", "r²SCAN can give a metal moments that are too large, or that the real one lacks, and can choose the wrong order."], "values": {"formation_energy_eV_per_atom": -0.175, "energy_above_hull_meV_per_atom": 46, "cohesive_energy_eV_per_atom": 3.99, "band_gap_eV": 0.0, "states_at_fermi_level_per_eV_per_atom": 0.54, "unenhanced_sommerfeld_coefficient_mJ_per_K2_per_mol_of_atoms": 1.28, "density_g_per_cm3": 13.57, "volume_Å3_per_atom": 15.72, "magnetic_order": "antiferromagnetic", "kind_of_order_is_decided_in_this_method": true, "net_moment_μB_per_formula_unit": 0.0, "formation_energy_with_spin_orbit_eV_per_atom": -0.183, "band_gap_with_spin_orbit_eV": 0.0, "states_at_fermi_level_with_spin_orbit_per_eV_per_atom": 0.54, "dimensions_of_bonding": 3, "is_polar": false, "nearest_neighbours_Å": {"Mn–Pd": 2.71, "Pd–Au": 2.75}, "neighbours": {"Mn": "6 Pd (4 at 2.71 and 2 at 2.77 Å), 4 Au at 2.80 Å and 2 Mn at 2.87 Å [cuboctahedron]", "Pd1": "4 Au (2 at 2.75 and 2 at 2.80 Å), 1 Mn at 2.77 Å and 7 Pd (2 at 2.77, 3 at 2.82 and 2 at 2.87 Å) [cuboctahedron]", "Pd2": "6 Au (2 at 2.78 and 4 at 2.80 Å) and 5 Pd (1 at 2.82, 2 at 2.84 and 2 at 2.87 Å)", "Pd3": "2 Mn at 2.71 Å, 2 Au at 2.75 and 2.85 Å and 8 Pd at 2.77 to 2.87 Å [cuboctahedron]", "Au1": "6 Pd at 2.75 Å, 4 Mn at 2.80 Å and 2 Au at 2.87 Å [cuboctahedron]", "Au2": "9 Pd (2 at 2.78, 6 at 2.80 and 1 at 2.85 Å) and 2 Au at 2.87 Å"}, "lowest_mixture_of_other_formulas": [{"formula": "MnPd5Au2", "space_group": "Pbam", "share_of_atoms": 0.8, "formation_energy_eV_per_atom": -0.249, "structure_is_by_analogy": true}, {"formula": "PdAu", "space_group": "I4_1/amd", "share_of_atoms": 0.2, "formation_energy_eV_per_atom": -0.111, "structure_is_from": "our own calculations"}], "energy_above_that_mixture_meV_per_atom": 46}, "structure": {"cell": {"a": 4.802, "b": 22.787, "c": 2.873}, "sites": [["Mn", "2a", 0, 0, 0], ["Pd", "4g", 0.1571, 0.4024, 0], ["Pd", "4g", 0.1888, 0.6975, 0], ["Pd", "4h", 0.1509, 0.0956, 0.5], ["Au", "2d", 0, 0.5, 0.5], ["Au", "4h", 0.1885, 0.8018, 0.5]], "relaxed_in": "r²SCAN", "before_relaxation": {"source": "a calculated one from the Alexandria database", "space_group": "Pbam", "cell": {"a": 4.853, "b": 22.974, "c": 2.895}, "sites": [["Mn", "2a", 0, 0, 0], ["Pd", "4g", 0.1573, 0.4025, 0], ["Pd", "4g", 0.1891, 0.697, 0], ["Pd", "4h", 0.1498, 0.095, 0.5], ["Au", "2d", 0, 0.5, 0.5], ["Au", "4h", 0.1884, 0.8017, 0.5]]}}, "run_times": {"relaxation_and_ground_state": ["The learned potential PET-OMat, first guess at the structure, which DFT may not use (20 atoms): 9 s on 4 vCPUs (AMD EPYC).", "r²SCAN single point (20 atoms, 32 k-points, spin-polarised): 47 s on 4 vCPUs (Intel Xeon).", "r²SCAN single point, 17 runs (spin-polarised): from 22 s (20 atoms, 96 k-points, light settings) to 5.6 min (40 atoms, 160 k-points) on 16 vCPUs (Intel Xeon), summing to 34 min.", "r²SCAN relaxation, 5 runs (spin-polarised): from 48 s (20 atoms, 120 k-points, 5 steps) to 7.7 min (40 atoms, 160 k-points, 4 steps) on 16 vCPUs (Intel Xeon), summing to 20 min.", "r²SCAN single point with band energies (40 atoms, 160 k-points, bands at 80 k-points, spin-polarised): 4.6 min on 16 vCPUs (Intel Xeon).", "r²SCAN single point with density of states (40 atoms, 30 k-points, 240-point k-mesh for the density of states, spin-polarised): 2.5 min on 16 vCPUs (Intel Xeon).", "r²SCAN+SOC single point with density of states (40 atoms, 30 k-points, 240-point k-mesh for the density of states): 12 min on 16 vCPUs (Intel Xeon).", "Together these used 20 vCPU-hours."]}}